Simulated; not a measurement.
{"formula": "Ag2Rh2TiS6", "space_group": "C2/m", "property": "band gap", "method": {"name": "HSE06, without phonons or spin–orbit coupling, but for the values that name the coupling", "program": "dft", "known_error": "In our tests on 13 compounds of Ru, Rh or Os without moments, to which it gave under 2.3 eV, HSE06's gap was always wider than the measured one, by 0.35 eV on average."}, "notes": ["HSE06's band edges were sought on its k-mesh, at points where the ground state's bands lie at or near their edges, and where its own levels pointed to a narrower gap. So a place that symmetry doesn't fix is usually taken from those bands, and is only rough.", "Coordinates of k are in the reciprocal axes of the conventional cell."], "structure": {"cell": {"a": 6.033, "b": 10.196, "c": 7.535, "beta": 117.27}, "sites": [["Ag", "4g", 0, 0.3223, 0], ["Rh", "4h", 0, 0.3323, 0.5], ["Ti", "2c", 0, 0, 0.5], ["S", "4i", 0.4509, 0, 0.7073], ["S", "8j", 0.0588, 0.1723, 0.2987]], "relaxed_in": "r²SCAN", "starting_structure": "a calculated one from the Alexandria database"}, "values": {"band_gap_eV": 1.15, "gap_type": "indirect", "valence_top_at": "zone-boundary point k = (0, 0, 0.5)", "conduction_bottom_at": "near k = (0, 0.48, 0)", "least_direct_gap_eV": 1.57, "least_direct_gap_at": "near k = (0.03, 0.55, 0)", "band_gap_with_spin_orbit_eV": 1.15}, "ground_state": {"method": "r²SCAN", "program": "dft", "energy_above_hull_meV_per_atom": 64, "band_gap_eV": 0.56, "magnetic_order": "none"}, "notes_on_the_results": {"notes": ["Spin–orbit coupling doesn't change the gap in r²SCAN on this structure, and so is taken not to change HSE06's."]}, "run_times": {"this_property": ["HSE06 single point with band energies (11 atoms, 84 k-points, bands at 11 k-points): 27 s on 16 vCPUs (AMD EPYC).", "r²SCAN+SOC single point with band energies (11 atoms, 84 k-points, with a search for the band edges over many further k-points): 17 s on 16 vCPUs (AMD EPYC).", "Together these used 12 vCPU-minutes.", "Of these, the runs added for a study of the band edges with spin–orbit coupling (methods run: r²SCAN+SOC) used 4.5 vCPU-minutes.", "A calculation may also rest on runs that weren't added for it."]}}